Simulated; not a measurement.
{"formula": "C20H36N6NiS2", "space_group": "P-1", "property": "relaxed structure and formation energy", "method": {"name": "r²SCAN+rVV10", "program": "dft", "known_error": "On molecular and organic crystals with hydrogen in our tests, none with a Hubbard U, it put 14 formation energies 0.1 eV per atom below their measured enthalpies, and made volumes 5% too small, on average. Its competing phases and elements may have used any of our builds. Put on one zero, their energies agreed within 0.13 meV per atom in nine of ten, but about one magnetic run in fifty ended in another state."}, "notes": ["The hull is built from a list of measured and predicted phases of these elements, in the same method. Most of those were relaxed by a learned potential and then loosely by DFT, which in a few left the potential's cell as it was.", "In our tests the cohesive energies of 22 transition metals missed by 0.4 eV per atom on average, and a compound carries its elements' errors in proportion.", "The formation energy leaves out zero-point energy, which matters with so much hydrogen, and in our tests those of compounds rich in N–H bonds lay 0.06 to 0.19 eV per atom below their measured enthalpies.", "The cohesive energy is relative to free atoms, and not to free molecules.", "An organic compound can lie far above the hull and still keep, since its bonds change only over high barriers.", "The groups are judged by their atoms' distances, and leave out bonds to metals.", "A label such as N1 counts that element's sites, in the structure's order.", "Our list of phases has no other structure of this formula, so none was compared.", "In a crystal of molecules, the gap in r²SCAN+rVV10 was typically 35 to 45% narrower than by G₀W₀ in our tests."], "structure": {"cell": {"a": 7.205, "b": 7.875, "c": 10.198, "alpha": 70.18, "beta": 86.53, "gamma": 89.63}, "sites": [["N", "2i", 0.0057, 0.979, 0.1939], ["N", "2i", 0.2235, 0.8705, 0.0011], ["N", "2i", 0.2599, 0.251, 0.2202], ["H", "2i", 0.0187, 0.3573, 0.8178], ["H", "2i", 0.0585, 0.1981, 0.5141], ["H", "2i", 0.0303, 0.6501, 0.8922], ["H", "2i", 0.0712, 0.5249, 0.3452], ["H", "2i", 0.0911, 0.0849, 0.1938], ["H", "2i", 0.1475, 0.3725, 0.6597], ["H", "2i", 0.1447, 0.9438, 0.44], ["H", "2i", 0.1652, 0.7069, 0.5035], ["H", "2i", 0.1782, 0.9532, 0.6603], ["H", "2i", 0.2244, 0.6205, 0.7875], ["H", "2i", 0.232, 0.5443, 0.9721], ["H", "2i", 0.2671, 0.1097, 0.7304], ["H", "2i", 0.3626, 0.9369, 0.2484], ["H", "2i", 0.3615, 0.7003, 0.3154], ["H", "2i", 0.4135, 0.8333, 0.8459], ["H", "2i", 0.3961, 0.2863, 0.8359], ["H", "2i", 0.4167, 0.2425, 0.0177], ["H", "2i", 0.4741, 0.5672, 0.1089], ["Ni", "1a", 0, 0, 0], ["C", "2i", 0.0083, 0.3573, 0.7115], ["C", "2i", 0.0833, 0.8177, 0.4394], ["C", "2i", 0.0903, 0.8123, 0.2907], ["C", "2i", 0.1819, 0.6507, 0.8818], ["C", "2i", 0.1829, 0.9871, 0.7553], ["C", "2i", 0.2638, 0.834, 0.8688], ["C", "2i", 0.2945, 0.8157, 0.2419], ["C", "2i", 0.3357, 0.8068, 0.0997], ["C", "2i", 0.3357, 0.2819, 0.3095], ["C", "2i", 0.4896, 0.29, 0.9149], ["S", "2i", 0.4409, 0.3277, 0.4303]], "relaxed_in": "r²SCAN+rVV10", "before_relaxation": {"source": "a measured one from the Crystallography Open Database", "space_group": "P-1", "cell": {"a": 7.338, "b": 8.095, "c": 10.204, "alpha": 69.92, "beta": 86.85, "gamma": 88.97}, "sites": [["N", "2i", 0.0073, 0.9772, 0.1952], ["N", "2i", 0.2212, 0.8691, 0.0007], ["N", "2i", 0.263, 0.2411, 0.2239], ["H", "2i", 0.017, 0.3441, 0.8074], ["H", "2i", 0.0373, 0.1976, 0.5208], ["H", "2i", 0.0486, 0.6633, 0.8898], ["H", "2i", 0.0615, 0.5453, 0.3364], ["H", "2i", 0.0779, 0.0674, 0.1971], ["H", "2i", 0.1265, 0.3585, 0.6676], ["H", "2i", 0.1361, 0.9232, 0.4412], ["H", "2i", 0.1578, 0.7182, 0.4983], ["H", "2i", 0.1732, 0.9625, 0.669], ["H", "2i", 0.2107, 0.6351, 0.793], ["H", "2i", 0.2269, 0.5683, 0.9555], ["H", "2i", 0.2552, 0.0928, 0.7346], ["H", "2i", 0.3474, 0.9195, 0.2462], ["H", "2i", 0.3516, 0.7142, 0.3094], ["H", "2i", 0.3923, 0.834, 0.8479], ["H", "2i", 0.4074, 0.2725, 0.8532], ["H", "2i", 0.4461, 0.2461, 0.0087], ["H", "2i", 0.4808, 0.5859, 0.112], ["Ni", "1a", 0, 0, 0], ["C", "2i", 0.0068, 0.3516, 0.7121], ["C", "2i", 0.0865, 0.8141, 0.4416], ["C", "2i", 0.0912, 0.8119, 0.2915], ["C", "2i", 0.179, 0.6593, 0.8772], ["C", "2i", 0.1794, 0.9893, 0.7543], ["C", "2i", 0.26, 0.8362, 0.8663], ["C", "2i", 0.2919, 0.8132, 0.2428], ["C", "2i", 0.3316, 0.8046, 0.0997], ["C", "2i", 0.3337, 0.2766, 0.3104], ["C", "2i", 0.4946, 0.2906, 0.9137], ["S", "2i", 0.4336, 0.3307, 0.4303]]}}, "values": {"formation_energy_eV_per_atom": -0.129, "energy_above_hull_meV_per_atom": 119, "cohesive_energy_eV_per_atom": 4.41, "band_gap_eV": 2.46, "gap_is_direct": true, "least_direct_gap_eV": 2.46, "density_g_per_cm3": 1.48, "volume_Å3_per_atom": 8.36, "magnetic_order": "none", "covalent_groups_of_non_metals_per_formula_unit": {"C18H36N4": 1, "CNS": 2}, "dimensions_of_bonding": 0, "is_polar": false, "nearest_neighbours_Å": {"N–H": 1.04, "H–C": 1.09, "N–C": 1.18, "C–S": 1.63, "N–Ni": 1.9}, "neighbours": {"N1": "1 H at 1.04 Å, 2 C at 1.48 and 1.50 Å (C–N–C 113°) and 1 Ni at 1.93 Å", "N2": "2 C at 1.29 and 1.48 Å (118° apart) and 1 Ni at 1.90 Å", "N3": "1 C at 1.18 Å", "H1, H2, H3, H4, H6, H7, H8, H9, H10, H11, H12, H13, H14, H15, H16, H17 and H18": "1 C at 1.09 to 1.10 Å", "H5": "1 N at 1.04 Å, facing 1 N at 1.89 Å (N–H···N 171°)", "Ni": "4 N (2 at 1.90 and 2 at 1.93 Å) [NiN₄ square, angles 86 to 94°]", "C1, C2, C4 and C10": "3 H at 1.09 to 1.10 Å and 1 C at 1.49 to 1.53 Å", "C3": "1 N at 1.50 Å and 3 C (2 at 1.52 and 1 at 1.53 Å)", "C5": "2 H at 1.09 Å (108° apart), 1 N at 1.48 Å and 1 C at 1.50 Å (N–C–C 108°)", "C6": "1 H at 1.09 Å, 1 N at 1.48 Å and 2 C at 1.50 and 1.52 Å", "C7": "2 H at 1.09 and 1.10 Å (106° apart) and 2 C at 1.49 and 1.52 Å (C–C–C 117°)", "C8": "1 N at 1.29 Å and 2 C at 1.49 Å", "C9": "1 N at 1.18 Å and 1 S at 1.63 Å (N–C–S 179°)", "S": "1 C at 1.63 Å"}, "lowest_mixture_of_other_formulas": [{"formula": "CH4", "space_group": "I-43m", "share_of_atoms": 0.308, "formation_energy_eV_per_atom": -0.258, "structure_is_from": "the Materials Project"}, {"formula": "NH3", "space_group": "P2_13", "share_of_atoms": 0.246, "formation_energy_eV_per_atom": -0.365, "structure_is_from": "the Materials Project"}, {"formula": "C", "share_of_atoms": 0.246}, {"formula": "(NH4)2S", "space_group": "Fm-3m", "share_of_atoms": 0.169, "formation_energy_eV_per_atom": -0.377, "structure_is_from": "OQMD"}, {"formula": "NiS", "space_group": "P6_3/mmc", "share_of_atoms": 0.031, "formation_energy_eV_per_atom": -0.506}], "energy_above_that_mixture_meV_per_atom": 119}, "measured": ["Measured at an unlisted temperature: a = 7.338 Å, b = 8.095 Å, c = 10.204 Å, α = 69.92°, β = 86.85° and γ = 88.97° (Acta Crystallographica E, 2006; COD 2207780). The relaxed volume is 4.4% smaller. In the measured cell, the relaxed fractional coordinates put every atom but H within 0.08 Å of its measured place, and every H within 0.23 Å. A measured place of H is often rough, above all where it was found with X-rays, which hardly see H and put it too near the atom that it is bonded to."], "notes_on_the_results": {"notes": ["DFT reaches this structure both by itself and after a learned potential has taken the relaxation's first steps. No distortion of lower symmetry was looked for, except any that an order of spins or orbitals brings, so the crystal may be unstable against one.", "The strongest bonds, judged by their lengths, form separate NiC₁₈N₄H₃₆ and SCN groups, and the shortest contact between those is N–H at 1.89 Å. Between atoms other than H it is N–N at 2.92 Å.", "The formation energy is relative to N₂ molecules, H₂ molecules, ferromagnetic fcc Ni, graphite and orthorhombic S₈.", "No moments survive from a start with parallel spins.", "The band gap is direct, at the zone-boundary point k = (0.5, 0, 0.5). The valence bands are as high at a point near k = (−0.26, 0.15, 0.23), to within 0.01 eV. The conduction bands are as low at the zone-boundary point k = (0, 0, 0.5), to within 0.01 eV. Here k is in the reciprocal axes of the conventional cell."]}, "run_times": {"relaxation_and_ground_state": ["The learned potential PET-OMat, first guess at the structure, which DFT may not use (65 atoms): 38 s on 4 vCPUs (AMD EPYC).", "r²SCAN+rVV10 single point, 2 runs (65 atoms, 18 k-points, spin-polarised): 13 to 15 s each on 16 vCPUs (AMD EPYC).", "r²SCAN+rVV10 relaxation, 4 runs (65 atoms): from 11 s (24 k-points, 2 steps) to 45 s (18 k-points, 16 steps) on 16 vCPUs (AMD EPYC), summing to 99 s.", "r²SCAN+rVV10 single point with band energies, 2 runs (65 atoms, 24 k-points): 21 s (bands at 59 k-points) and 24 s (bands at 80 k-points) on 16 vCPUs (AMD EPYC).", "Together these used 48 vCPU-minutes."]}}